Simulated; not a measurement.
{"formula": "BaSrAl4", "space_group": "Imm2", "property": "relaxed structure and formation energy", "method": {"name": "r²SCAN", "program": "dft", "known_error": "On alloys and other crystals with few anions or none in our tests, it missed measured formation enthalpies by 0.05 eV per atom and volumes by 1.5% on average. Its competing phases and elements may have used any of our builds. Put on one zero, their energies agreed within 0.13 meV per atom in nine of ten, but about one magnetic run in fifty ended in another state."}, "notes": ["A learned potential took the relaxation's first steps, and DFT finished it. No distortion of lower symmetry was looked for, except any that an order of spins or orbitals brings, so the crystal may be unstable against one.", "The hull is built from a list of measured and predicted phases of these elements, in the same method. Most of those were relaxed by a learned potential and then loosely by DFT, which in a few left the potential's cell as it was.", "The states at the Fermi level are averaged over about 0.1 eV.", "A label such as Al1 counts that element's sites, in the structure's order.", "The formation energy is relative to bcc Ba, fcc Sr (ferromagnetic in r²SCAN, unlike the real metal; the moments lower that metal by about 8 meV per Sr atom) and fcc Al.", "Our list of phases has no other structure of this formula, so none was compared."], "values": {"formation_energy_eV_per_atom": -0.287, "energy_above_hull_meV_per_atom": 12, "cohesive_energy_eV_per_atom": 3.32, "band_gap_eV": 0.0, "states_at_fermi_level_per_eV_per_atom": 0.13, "unenhanced_sommerfeld_coefficient_mJ_per_K2_per_mol_of_atoms": 0.3, "density_g_per_cm3": 3.51, "volume_Å3_per_atom": 26.27, "magnetic_order": "none", "dimensions_of_bonding": 3, "is_polar": true, "nearest_neighbours_Å": {"Al–Al": 2.79, "Sr–Al": 3.27, "Ba–Al": 3.34}, "neighbours": {"Ba": "12 Al at 3.34 to 3.68 Å and 2 Sr at 3.90 Å", "Sr": "12 Al at 3.27 to 3.72 Å and 2 Ba at 3.90 Å", "Al1": "4 Al (1 at 2.79, 2 at 2.83 and 1 at 2.89 Å), 3 Sr (2 at 3.27 and 1 at 3.52 Å) and 3 Ba (1 at 3.51 and 2 at 3.68 Å)", "Al2": "4 Al (1 at 2.79, 2 at 2.83 and 1 at 2.85 Å), 3 Ba (2 at 3.34 and 1 at 3.44 Å) and 3 Sr (1 at 3.38 and 2 at 3.72 Å)"}, "lowest_mixture_of_other_formulas": [{"formula": "BaSr4Al9", "space_group": "R-3m", "share_of_atoms": 0.583, "formation_energy_eV_per_atom": -0.304, "structure_is_from": "OQMD"}, {"formula": "Ba21Al40", "space_group": "P31m", "share_of_atoms": 0.289, "formation_energy_eV_per_atom": -0.298, "structure_is_from": "the Materials Project"}, {"formula": "BaAl4", "space_group": "I4/mmm", "share_of_atoms": 0.128, "formation_energy_eV_per_atom": -0.28, "structure_is_from": "the Materials Project"}], "energy_above_that_mixture_meV_per_atom": 12}, "structure": {"cell": {"a": 4.884, "b": 8.19, "c": 7.881}, "sites": [["Ba", "2a", 0, 0, 0], ["Sr", "2b", 0, 0.5, 0.1135], ["Al", "4d", 0, 0.1763, 0.4065], ["Al", "4d", 0, 0.3259, 0.7251]], "relaxed_in": "r²SCAN", "before_relaxation": {"source": "a calculated one from the Alexandria database", "space_group": "Imm2", "cell": {"a": 4.893, "b": 8.177, "c": 7.914}, "sites": [["Ba", "2a", 0, 0, 0], ["Sr", "2b", 0, 0.5, 0.1117], ["Al", "4d", 0, 0.1772, 0.405], ["Al", "4d", 0, 0.3246, 0.7249]]}}, "notes_on_the_results": {"notes": ["The relaxed crystal is itself among the listed phases, one from Alexandria.", "No moments survive from a start with parallel spins.", "Its electrons could fill whole bands, but these overlap the next by at least 0.83 eV."]}, "run_times": {"relaxation_and_ground_state": ["The learned potential PET-MAD, first guess at the structure, which DFT may not use (6 atoms): 15 s on 4 vCPUs (AMD EPYC).", "r²SCAN single point, 4 runs (6 atoms): from 7 s (256 k-points, light settings) to 14 s (576 k-points) on 4 vCPUs (AMD EPYC), summing to 42 s.", "r²SCAN relaxation (6 atoms, 256 k-points, 5 steps): 18 s on 4 vCPUs (AMD EPYC).", "r²SCAN single point with band energies (6 atoms, 288 k-points, bands at 224 k-points): 11 s on 16 vCPUs (AMD EPYC).", "Together these used 7.9 vCPU-minutes."]}}